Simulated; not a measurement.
{"formula": "Cu3V2O8", "space_group": "P-1", "property": "surface energy and band edges", "of": {"face": "(0 1 1)", "termination": "Cu, with O at 0.75 Å beneath it as cut"}, "method": {"name": "r²SCAN on a slab, with HSE06 for the band edges that are marked so", "program": "dft", "known_error": "Magnets with a gap are untested, and on ten faces of other crystals ionisation energies were on average 0.8 eV too low in r²SCAN and 0.4 eV off in HSE06, and up to 1.7 and 1.1 too low."}, "notes": ["The slab was started in the crystal's magnetic order, and no other was tried at the face.", "The band edges are the crystal's own, and leave out the face's states in the gap.", "The moments are sizes, for each element's outermost atoms, however deep those lie. Each is within a sphere whose radius is about 0.4 of its atom's shortest bond, so a change in that bond at the face changes the value by that alone.", "The cut parts a slightly buckled plane of atoms, and a face that ends in the whole plane can have very different values.", "The cut breaks 11.9 Cu–O (1.92 to 1.96 Å) bonds per nm², for the two new faces together.", "The slab's atoms weren't shaken in DFT, so any distortion that orders the orbitals at the face may have been missed. In our tests with a U on six faces whose ions have a choice of orbitals, shaking lowered two surface energies, by 12 and 23%.", "The slab is bare and stoichiometric. A learned potential (PET-OMat) chose its cut and starting positions, from which r²SCAN relaxed it, with its middle held. A reconstruction may have been missed.", "The remaining notes are on the crystal's structure and ground state.", "r²SCAN can choose the wrong magnetic order, or give one to a crystal that really has none."], "caution": "The crystal's structure or ground state is in some doubt; see the notes after the results.", "values": {"surface_energy_J_per_m2": 0.68, "ionisation_energy_eV": 6.67, "electron_affinity_eV": 5.54, "ionisation_energy_hse06_eV": 7.63, "electron_affinity_hse06_eV": 4.31, "gap_at_face_eV": 0.53, "empty_surface_states_below_conduction_bottom_eV": 0.6, "tensile_surface_stress_averaged_over_directions_N_per_m": -1.3, "outer_atoms_move_out_from_slab_middle_A": {"Cu": -0.94}, "moment_within_spheres_of_topmost_atoms_μB": {"Cu": 0.55}, "their_moment_within_spheres_in_the_crystal_μB": {"Cu": 0.67}}, "structure": {"cell": {"a": 5.078, "b": 5.416, "c": 6.501, "alpha": 69.47, "beta": 87.89, "gamma": 68.83}, "sites": [["Cu", "1a", 0, 0, 0], ["Cu", "2i", 0.2638, 0.1873, 0.3289], ["V", "2i", 0.3667, 0.3421, 0.7853], ["O", "2i", 0.1373, 0.6696, 0.6519], ["O", "2i", 0.2282, 0.1975, 0.0325], ["O", "2i", 0.3105, 0.6444, 0.167], ["O", "2i", 0.3796, 0.1396, 0.6221]], "relaxed_in": "r²SCAN", "starting_structure": "a measured one from the Crystallography Open Database", "slab": {"atoms": 130, "thickness_A": 23.1, "surface_cell": {"a": 6.85, "b": 10.16, "gamma": 104.5}}}, "ground_state": {"method": "r²SCAN", "program": "dft", "energy_above_hull_meV_per_atom": 7, "magnetic_order": "antiferromagnetic"}, "notes_on_the_results": {"notes": ["Relaxing forms new Cu–O bonds of 1.86 Å in place of severed ones.", "The remaining notes are on the crystal's structure and ground state.", "Another structure of this formula, a measured one (COD 9015127) in space group P2_1/c, lies 5 meV per atom below the crystal.", "Without a U, the gap in r²SCAN of a compound with moments on an open d shell can be several times too narrow."]}, "run_times": {"this_property": ["The learned potential PET-OMat, first guess at the structure, which DFT may not use (26 atoms): 10 s on 4 vCPUs (Intel Xeon).", "The learned potential PET-OMat, screening and relaxations of candidate slabs, 4 runs: from 84 s (at most 96 atoms, 1 face) to 7.0 min (at most 198 atoms, 6 faces) on 16 vCPUs, summing to 16 min.", "r²SCAN relaxation in a fixed cell, with its SCF unconverged (78 atoms, 6 k-points, spin-polarised, cell with vacuum): 5.5 min on 16 vCPUs (AMD EPYC).", "r²SCAN relaxation in a fixed cell (78 atoms, 6 k-points, spin-polarised, cell with vacuum, 8 steps): 28 min on 32 vCPUs (AMD EPYC).", "r²SCAN relaxation in a fixed cell, 7 runs (spin-polarised, cell with vacuum): from 7.0 min (52 atoms, 6 k-points, 7 steps) to 2.3 h (130 atoms, 12 k-points, 6 steps) on 16 vCPUs, summing to 6.9 h.", "r²SCAN single point, 15 runs (spin-polarised): from 31 s (52 atoms, 6 k-points, cell with vacuum) to 2.4 h (130 atoms, 15 k-points, cell with vacuum) on 16 vCPUs, summing to 5.2 h.", "r²SCAN single point with band energies, 5 runs (spin-polarised): from 10 s (26 atoms, 24 k-points, bands at 1 k-point) to 2.4 h (130 atoms, 15 k-points, bands at 17 k-points, cell with vacuum) on 16 vCPUs, summing to 4.1 h.", "HSE06 single point with band energies (26 atoms, 24 k-points, bands at 4 k-points, spin-polarised): 7.9 min on 16 vCPUs (Intel Xeon).", "HSE06 single point, with its SCF unconverged, 2 runs (78 atoms, 6 k-points, spin-polarised, cell with vacuum): 18 to 22 min each on 32 vCPUs.", "HSE06 single point, 3 runs (78 atoms, 6 k-points, spin-polarised, cell with vacuum): 81 min to 2.0 h each on 32 vCPUs (AMD EPYC), summing to 4.7 h.", "HSE06 single point (52 atoms, 6 k-points, spin-polarised, cell with vacuum): 27 min on 16 vCPUs (AMD EPYC).", "Together these used 460 vCPU-hours.", "These runs were for 4 cuts of its faces together."]}}